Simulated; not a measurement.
{"film": "Rh", "face": "Rh(111)", "precursor": "Rh(C2H4)2(acac)", "co_reactants": ["NH3"], "abbreviations": {"Hacac": "acetylacetone (enol), C5H8O2", "acac": "acetylacetonate, C5H7O2"}, "about": "A calculated cycle of thermal atomic layer deposition (ALD), in growth on one face of the film itself, so it says nothing of nucleation on another material. Its values are calculated, and use a measurement only where they say so. The precursor and the process may never have been tried, and volatility wasn't calculated. * marks an adsorbed species, (g) a gas and (s) a solid. Formulas show which atoms are joined, and no multiple bonds.", "caveat": "In rev-vdW-DF2's tests of this slab with Cl, CO and an adatom, a finer k-mesh than the energies' moved an energy of adsorption by up to 0.01 eV (0.6%), a wider cell (where the site was the same) by 0.04 eV (2.1%), and more held layers by 0.06 eV (3.0%), where the percentages are of those energies' mean size. The clean slab has no moment in rev-vdW-DF2, but r²SCAN+rVV10 has a magnetic state that is 3 meV an atom lower, which isn't used.", "series": ["Thermal ALD on Rh(111) with NH3, in which the metal's precursor changes", "Thermal ALD on Rh(111) from Rh(C2H4)2(acac), in which the co-reactant changes", "Thermal ALD from Rh(C2H4)2(acac) and NH3, in which the film or its face changes"], "conditions": "Rh(C2H4)2(acac) at 10 Pa for 2 s, then NH3 at 100 Pa for 10 s, each followed by 5 s in vacuum.", "method": {"slab": "The slab was cut from the crystal at rev-vdW-DF2's lattice (a = 3.811 Å), and is 6.6 Å thick, with its lowest 50% of atoms held.", "dft": "Plane-wave PAW DFT in our DFT code. Each adsorbed fragment and each step was calculated alone on a slab about 11 to 14 Å wide. Learned potentials proposed poses and paths, and rev-vdW-DF2 gave the structures and the adsorbates' harmonic vibrations. r²SCAN+rVV10, optB88-vdW and RPBE are single points on those. optB88-vdW is close kin to rev-vdW-DF2, so their agreement shows little. RPBE has no dispersion, and can leave a molecule unbound on those structures, which acts as a false barrier to its landing, so its kinetics means little for bulky precursors.", "network": "The steps were listed by rule: the loss of each ligand, the scissions of small fragments, chosen transfers of H and of ligands, and the ways to volatile products. A step outside that list may be faster. A metal complex or silane that any of our cycles doses is taken only in the pose in which it lands, even where a step makes it on the face. Some have a form that is lower by 0.2 to about 2 eV, so such a step can be far too slow. A larger ligand breaks down only by the one or two routes that a rough search with the learned potential PET-MAD found easiest, and takes H in one order. That choice matters: for one Ru precursor, adding other cycles' carbon fragments cut the growth 7 to 600 times, and the precursor's own deposition thousands of times.", "rates": "Harmonic transition-state theory, on the adsorbates' own modes less a saddle's lowest, with those under 50 cm⁻¹ raised to that, and ideal gases with their full entropy. There's no tunnelling, and equivalent paths count once. Diffusion and a molecule's landing in its adsorbed state are assumed to have no barrier. An atom joins or leaves a solid, with no barrier, as a bare adatom. On a flat face a lone one usually lies well above the solid, so the last ligand may leave more easily at a real step or island. A metal atom can also do so with one of the face's O, as at a kink, and in a further run with one halogen. Either can give etching, which may or may not be real. Where DFT's layers of a compound film's own elements, or of Al or Zn, gather into islands, atoms also pass straight between those and the solids, which can speed etching as well as growth, though a step's values are a lone adatom's. Other atoms first have to leave theirs.", "simulation": "Our own mean-field rate equations, with 15 sites a nm² and nothing fitted to measurements, ran from the clean face for up to 100 cycles. Residues can go on building up for thousands, so even a growth that isn't marked as still changing may later fall, or stop. By-products never return, one with a metal, Si or B but no C or H leaves no faster than its vapour pressure in that functional allows (where it isn't also a reactant, and the calculated solids and 100 Pa of O2 can make it up; RPBE's is often many powers of ten above the others', and can give false etching), and the face keeps its structure. In a cycle, residues stay on top and block the face, and a solid that their chemical potentials favour is only noted. The precursor was also run by itself, on the steps that all its cycles on this face share, and once more with its metal's carbides, nitrides, oxides and phosphides free to grow and one atomic layer of the film within reach. Any carbon of its own can also become graphite, with no barrier, in a third such run, and in no other. In those three its own O, and its N except on a nitride, are crowded as its other fragments are. No other solid has a surface of its own, so the model can miss the growth of an oxide that ends a real window. The cycles ended sooner only where they repeated exactly, or were very slow to integrate. Any others are marked as still changing if their deposit varied by over 5% plus 0.005 atoms a nm² in the last 30, unless they swing. A swing's mean can depend on the time steps. Bare foreign adatoms that are under 1e-20 a site name no solid, unless the face also holds islands of them, or bare carbon chains.", "crowding": "A fragment's binding weakens as in DFT's layers of it, or of one with the same two or more atoms other than H, and steeply beyond the densest, which a small cell can make too sharp for a large ligand. Any other, and NH3, is raised by the layer's spreading pressure times its van der Waals footprint, and if it's volatile by at most its binding. Any attraction in DFT's layers is left out, unless single atoms gather into islands. A gas with a calculated vapour pressure counts as volatile above 1e-4 Pa, a sharp switch that can itself start or stop the growth. Only this cycle's own layers lend their curves, so another cycle on this face may crowd the same fragment differently. A molecule that may lie on top of the layer takes almost no room, so one that evaporates slowly can pile up past a layer. A metal complex's saddle is raised as its reactants are, and any other by the mean of its two sides. There are no hydrogen bonds between unlike species, so NH3 and H2O are hindered too much. In 5678 of our rev-vdW-DF2 calculations of a fragment or a saddle in a layer of another, made after this rule was chosen, the mean rise was 0.52 eV, and 0.80 eV by this rule, whose mean error was 0.50 eV (77% of the rises' mean size). 40% of those layers were of O, CO, Cl or F, and 75% on pure metals. A full layer can jam, since a step's products need their whole size in it, which can give a false lack of growth. Growth can be very sensitive to those sizes: making one residue 7% smaller cut one cycle's a hundredfold, and giving fragments that differ only in H their own sizes, in place of one, moved some onsets by over 200 K, in several functionals alike. The model also assumes that H crowds only H, that bare metal atoms crowd only each other, that a co-reactant's own O, N, halogen, Si, B, Al or Zn species crowd only each other (but for O beside a halide or oxide precursor), and that all the rest crowd each other. In DFT's layers those groups do crowd each other. The assumption stands in for a real layer's defects and for reactions on top of it, so the groups' amounts can add up to more than a real face holds. One further run has a single group. Where a layer was calculated in two cells, and its lone fragment binds more strongly in the wider one than in the narrower, that gain is left out, as is any smaller repulsion."}, "checks_against_measurements": ["This model missed our pass mark against published processes (70% of each outcome right, and temperatures within 50 K, better than guessing their median and 75% in order). So did an earlier version, whose cases guided its changes. It ran at its own doses, on flat faces, and is fitted to no case, but wasn't built blind to any. Growth counted, self-limited or not, at any temperature that the paper tried, unless one foreign solid stayed favoured. The figures are rev-vdW-DF2's. Its new cases are too few for a pass. Of 6 processes that grew the metal, it grew it in 3, but all of those are just old cases with one more dose. In 6 that grew an oxide or a nitride, it grew no metal, but nothing else either. For 7 precursors, its temperatures of decomposition were a mean 219 K from the published ones (42% of the absolute temperature; +162 K with its sign), or 120 K (23%; +40 K) if their carbon can become graphite, against 85 K for guessing their median. Many of the published ones are only upper bounds, and one is disputed. On the old cases, which are no test of the changes, it grew the metal in 19 of the 24 that did (RPBE in 4, and rev-vdW-DF2 in 2 if every adsorbate crowds every other), and wrongly in 3 of the 11 that didn't. It was off by 78 K (16%; +58 K) in 18 lowest reported temperatures of growth, against 47 K for guessing, and by 267 K (50%; +255 K) in 8 of decomposition, or 126 K (24%; +37 K) with graphite, against 86 K. Temperatures outside 50 to 650 °C count as those ends, and without graphite 9 of the 15 precursors didn't decompose below 650 °C. Most of the processes that grew the metal burn the ligands of Ru, Rh or Ir, and none confirms the model's growth from a chloride, or of a silicide or an aluminide.", "Against the tabulated enthalpies of 26 whole reactions of 12 precursors (halides, carbonyls and RuO₄), for each molecule of precursor, the mean absolute error was 1.57 eV (47% of the mean size) in rev-vdW-DF2, 1.59 (47%) in r²SCAN+rVV10, 1.94 (57%) in optB88-vdW and 1.76 (52%) in RPBE. Every one was too far uphill in every method, so the methods' spread doesn't show this error. VASP repeated three of them in all but RPBE, and was a further 0.05 to 0.36 eV uphill (2% to 13% of the error). In rev-vdW-DF2, 93 differences between them of over 0.3 eV (5.1 on average) were 15% off, and 95% had the right sign. So rev-vdW-DF2 missed our pass mark (0.5 eV and 15%). For 3 that burn two precursors' ligands, the mean absolute error was 5.53 eV (8.9% of the mean size) in rev-vdW-DF2, 4.46 (7.1%) in r²SCAN+rVV10, 5.67 (9.1%) in optB88-vdW and 4.88 (7.8%) in RPBE. So rev-vdW-DF2 missed our pass mark (the same).", "Against 15 barriers of small molecules on Ru, Rh, Ir and NiAl, derived from measurements (three are those of functionals that match molecular beams, one of them RPBE), the mean absolute error was 0.41 eV (46% of the mean size) in rev-vdW-DF2, 0.50 (55%) in r²SCAN+rVV10, 0.35 (39%) in optB88-vdW and 0.16 (18%) in RPBE. On average rev-vdW-DF2 put the 7 from the gas 0.56 eV (77%) too low, the 5 splittings on the surface 0.29 eV (31%) too low and the 3 recombinations 0.28 eV (22%) too high. In rev-vdW-DF2, 29 differences between them of over 0.2 eV (0.87 on average) were 58% off, and 86% had the right sign. So rev-vdW-DF2 missed our pass mark (0.2 eV and 25%, with differences under 50% off and 85% right in sign). RPBE met it. Trends between faces are barely tested. No measured case had a halogen, a precursor or a large ligand, or was on Mo or a silicide.", "Against 9 binding energies of H, O and small molecules on Ru, Rh and Ir, derived from measurements, the mean absolute error was 0.33 eV (29% of the mean size) in rev-vdW-DF2, 0.49 (43%) in r²SCAN+rVV10, 0.33 (29%) in optB88-vdW and 0.29 (25%) in RPBE. In rev-vdW-DF2, all of them were too strong. RPBE's error is mostly that of NH₃ and two alkanes, which it binds too weakly or not at all. In rev-vdW-DF2, 7 differences between them of over 0.2 eV (0.61 on average) were 25% off, and 100% had the right sign. So rev-vdW-DF2 missed our pass mark (0.2 eV and 25%, with differences under 50% off and 85% right in sign). Trends between faces are barely tested. No measured case had a halogen, a precursor or a large ligand, or was on Mo or a compound."], "this_network": {"fragments": 66, "steps": {"with a saddle": 103, "with an estimated top": 1}, "layers": 18}, "how_steps_are_given": "Each functional's list is the reaction energy and the barrier (electronic, in eV), and log10 of the rate constant per second at 200, 300 and 400 °C. All are for the bare face, and count from reactants that lie apart, so crowding changes them. A rate is the constant times each reactant's coverage, and a landing's is for one site at its dose's pressure. The bonds and the prefactor are rev-vdW-DF2's, and the prefactor goes with the electronic barrier at 300 °C. The lists of fastest steps rank only scissions, chosen transfers and desorption, and not additions or most other reverse steps, which may be faster.", "cycle": {"simulation": "rev-vdW-DF2's at 375 °C", "outcome": "self-limited growth", "its last cycle's balance for each Rh atom, to two figures, without traces but with side reactions, which an endless supply of gas can make huge": "Rh(C2H4)2(acac)(g) + 4.9 NH3(g) → Rh(s) + 1.4 C2H4(g) + 4.1 HCN(g) + 2 CO(g) + 9.9 H2(g) + 0.44 N2(g)", "route": "One closed route along that cycle's net flows, for one unit of Rh. Others run beside it, so its net reaction needn't be the balance.", "net": {"reaction": "Rh(C2H4)2(acac)(g) + 3 NH3(g) → Rh(s) + 2 C2H4(g) + 3 HCN(g) + 2 CO(g) + 13/2 H2(g)", "electronic energy, and free energy at 200, 300 and 400 °C with each gas at 1 bar, in eV": {"rev-vdW-DF2": [9.76, 1.7, 0.37, -0.96], "r²SCAN+rVV10": [10.99, 2.93, 1.6, 0.27], "optB88-vdW": [9.35, 1.29, -0.04, -1.37], "RPBE": [8.62, 0.56, -0.76, -2.09]}, "agreement": "The functionals disagree on the sign at 300 °C, where they differ by up to 2.36 eV, or 341% of its mean size.", "by_other_methods": {"about": "Enthalpy at 298 K, partly from measurement. The gases and the solid's free atoms are in each method, in Gaussians, with rev-vdW-DF2's vibrations. The atoms condense by their elements' measured enthalpies of sublimation (CRC Handbook, 2000), and a compound forms from its elements in rev-vdW-DF2. It has no spin–orbit coupling, whose lowering of a heavy atom would put deposition further downhill. No rate or simulation uses it. Against the tabulated enthalpies of 12 reductions of gaseous halides and oxides by H₂, the mean absolute error was 0.46 eV (20% of the mean size) in ωB97M-V, 0.55 (23%) in ωB97M(2) and 0.35 (15%) in CCSD(T). So ωB97M-V missed our pass mark (0.5 eV and 15%). On the 26 reactions by which the slabs' methods were checked, the mean absolute error was 0.72 eV (21% of the mean size) in ωB97M-V, 0.85 (25%) in ωB97M(2) and 0.32 (9.4%) in CCSD(T). On the 3 that burn ligands, the mean absolute error was 1.68 eV (2.7% of the mean size) in ωB97M-V, 1.68 (2.7%) in ωB97M(2) and 0.32 (2.1%) in CCSD(T) (on the 1 that gave a value). No scored case had Rh or Ir.", "enthalpy_at_25_°C_eV": {"CCSD(T)": 6.87, "ωB97M-V": 7.15, "ωB97M(2)": 7.33}}}, "doses": [{"dose": "Rh(C2H4)2(acac)", "sum": "Rh(C2H4)2(acac)(g) → Rh(s) + 2 C2H4(g) + 2 CO(g) + 7/2 H2(g) + 3 C*", "steps": [{"step": "Rh(C2H4)2(acac)(g) → Rh(C2H4)2(acac)*", "rev-vdW-DF2": [-2.46, 0.0, 3.7, 3.7, 3.6], "r²SCAN+rVV10": [-3.12, 0.0, 3.7, 3.7, 3.6], "optB88-vdW": [-2.48, 0.0, 3.7, 3.7, 3.6], "RPBE": [0.47, 0.47, -8.3, -7.4, -6.8]}, {"step": "Rh(C2H4)2(acac)* → Rh(CH3C(O)CHC(CH2)O)(C2H4)2* + H*", "rev-vdW-DF2": [-0.34, 0.45, 9.5, 10.1, 10.5], "r²SCAN+rVV10": [-0.42, 0.39, 10.1, 10.6, 10.9], "optB88-vdW": [-0.22, 0.54, 8.4, 9.2, 9.8], "RPBE": [-0.2, 0.55, 8.3, 9.1, 9.7], "bonds_at_the_saddle": "C–H 1.40 Å", "log10_prefactor": 14.0}, {"step": "Rh(CH3C(O)CHC(CH2)O)(C2H4)2* → Rh(C2H4)2* + CH3C(O)CHC(CH2)O*", "rev-vdW-DF2": [0.05, 0.43, 9.0, 9.8, 10.4], "r²SCAN+rVV10": [0.03, 0.37, 9.6, 10.3, 10.8], "optB88-vdW": [0.04, 0.36, 9.7, 10.4, 10.9], "RPBE": [-0.23, 0.31, 10.2, 10.8, 11.2], "bonds_at_the_saddle": "Rh–O 2.47 Å", "log10_prefactor": 13.6}, {"step": "CH3C(O)CHC(CH2)O* → CH2C(O)CHC(CH2)O* + H*", "rev-vdW-DF2": [-0.4, 0.26, 10.7, 10.9, 11.1], "r²SCAN+rVV10": [-0.52, 0.2, 11.3, 11.4, 11.6], "optB88-vdW": [-0.29, 0.39, 9.3, 9.8, 10.2], "RPBE": [-0.12, 0.52, 7.9, 8.7, 9.2], "bonds_at_the_saddle": "C–H 1.44 Å", "log10_prefactor": 13.2}, {"step": "CH2C(O)CHC(CH2)O* → CH2C(O)CHC(CH)O* + H*", "rev-vdW-DF2": [0.54, 1.13, 3.2, 5.1, 6.4], "r²SCAN+rVV10": [0.63, 1.24, 2.0, 4.1, 5.5], "optB88-vdW": [0.62, 1.2, 2.4, 4.4, 5.8], "RPBE": [0.38, 0.99, 4.7, 6.3, 7.4], "bonds_at_the_saddle": "C–H 1.58 Å", "log10_prefactor": 15.0}, {"step": "CH2C(O)CHC(CH)O* → CH2C(O)CHCO* + CH*", "rev-vdW-DF2": [-0.68, 0.52, 7.8, 8.7, 9.4], "r²SCAN+rVV10": [-0.86, 0.52, 7.8, 8.7, 9.4], "optB88-vdW": [-0.59, 0.6, 7.0, 8.1, 8.8], "RPBE": [-0.45, 0.65, 6.4, 7.6, 8.4], "bonds_at_the_saddle": "C–C 1.82 Å", "log10_prefactor": 13.3}, {"step": "Rh(C2H4)2* → Rh(C2H4)* + C2H4*", "rev-vdW-DF2": [-0.11, 0.09, 11.3, 11.4, 11.5], "r²SCAN+rVV10": [-0.08, 0.11, 11.2, 11.4, 11.5], "optB88-vdW": [-0.11, 0.11, 11.2, 11.3, 11.4], "RPBE": [-0.23, 0.16, 10.7, 10.9, 11.1], "bonds_at_the_saddle": "Rh–C 2.60 Å", "log10_prefactor": 12.3}, {"step": "CH2C(O)CHCO* → CH2C(CH)O* + CO*", "rev-vdW-DF2": [-0.26, 0.82, 5.4, 6.9, 7.9], "r²SCAN+rVV10": [-0.28, 0.91, 4.4, 6.1, 7.3], "optB88-vdW": [-0.23, 0.81, 5.5, 7.0, 8.0], "RPBE": [-0.44, 0.6, 7.7, 8.8, 9.6], "bonds_at_the_saddle": "C–C 1.83 Å", "log10_prefactor": 14.1}, {"step": "CH2C(CH)O* → CH2C(C)O* + H*", "rev-vdW-DF2": [-0.1, 0.45, 10.3, 10.9, 11.4], "r²SCAN+rVV10": [-0.17, 0.56, 9.1, 10.0, 10.6], "optB88-vdW": [-0.02, 0.47, 10.1, 10.8, 11.3], "RPBE": [-0.04, 0.23, 12.6, 12.9, 13.1], "bonds_at_the_saddle": "C–H 1.55 Å", "log10_prefactor": 14.9}, {"step": "CH2C(C)O* → CH2CO* + C*", "rev-vdW-DF2": [-0.29, 0.55, 8.4, 9.3, 10.0], "r²SCAN+rVV10": [-0.39, 0.65, 7.3, 8.5, 9.3], "optB88-vdW": [-0.27, 0.54, 8.5, 9.4, 10.1], "RPBE": [-0.27, 0.39, 10.1, 10.8, 11.2], "bonds_at_the_saddle": "C–C 1.99 Å", "log10_prefactor": 14.2}, {"step": "Rh(C2H4)* → Rh* + C2H4*", "rev-vdW-DF2": [0.35, 0.52, 6.8, 7.7, 8.4], "r²SCAN+rVV10": [0.32, 0.46, 7.4, 8.2, 8.8], "optB88-vdW": [0.35, 0.52, 6.7, 7.7, 8.3], "RPBE": [0.61, 0.83, 3.4, 4.9, 6.0], "bonds_at_the_saddle": "Rh–C 2.78 Å", "log10_prefactor": 12.3}, {"step": "CH2CO* → CHCO* + H*", "rev-vdW-DF2": [-0.17, 0.5, 9.6, 10.3, 10.8], "r²SCAN+rVV10": [-0.14, 0.56, 8.9, 9.7, 10.3], "optB88-vdW": [-0.12, 0.55, 9.0, 9.8, 10.4], "RPBE": [-0.26, 0.4, 10.6, 11.2, 11.6], "bonds_at_the_saddle": "C–H 1.54 Å", "log10_prefactor": 14.7}, {"step": "CHCO* → CO* + CH*", "rev-vdW-DF2": [-1.19, 0.24, 11.0, 11.4, 11.7], "r²SCAN+rVV10": [-1.33, 0.2, 11.4, 11.8, 12.0], "optB88-vdW": [-1.13, 0.32, 10.1, 10.7, 11.0], "RPBE": [-1.11, 0.31, 10.2, 10.8, 11.1], "bonds_at_the_saddle": "C–C 1.59 Å", "log10_prefactor": 13.5}, {"step": "C2H4* → C2H4(g)", "times": "2", "rev-vdW-DF2": [1.26, 1.26, 3.3, 5.4, 6.9], "r²SCAN+rVV10": [1.49, 1.49, 0.7, 3.3, 5.1], "optB88-vdW": [1.23, 1.23, 3.6, 5.7, 7.2], "RPBE": [0.51, 0.51, 11.2, 12.0, 12.5], "log10_prefactor": 16.5}, {"step": "CO* → CO(g)", "times": "2", "rev-vdW-DF2": [2.1, 2.1, -5.7, -1.9, 0.7], "r²SCAN+rVV10": [2.3, 2.3, -7.8, -3.7, -0.8], "optB88-vdW": [2.0, 2.0, -4.6, -1.0, 1.5], "RPBE": [1.58, 1.58, -0.2, 2.7, 4.6], "log10_prefactor": 16.6}, {"step": "CH* → C* + H*", "times": "2", "rev-vdW-DF2": [0.28, 1.03, 3.5, 5.2, 6.4], "r²SCAN+rVV10": [0.17, 0.98, 3.9, 5.6, 6.8], "optB88-vdW": [0.35, 1.09, 2.8, 4.6, 5.9], "RPBE": [0.37, 1.1, 2.7, 4.5, 5.9], "bonds_at_the_saddle": "C–H 1.61 Å", "log10_prefactor": 14.2}, {"step": "2 H* → H2*, with no saddle by assumption", "times": "7/2", "note": "Many starts of H2* fell apart as they relaxed on the learned potential PET-MAD, so the simulation lets it split and rejoin with no saddle, beside any path that has one. DFT didn't test that.", "reaction_energy_eV": {"rev-vdW-DF2": 0.57, "r²SCAN+rVV10": 0.62, "optB88-vdW": 0.53, "RPBE": 0.53}}, {"step": "H2* → H2(g)", "times": "7/2", "rev-vdW-DF2": [0.47, 0.47, 9.4, 10.2, 10.7], "r²SCAN+rVV10": [0.65, 0.65, 7.4, 8.6, 9.3], "optB88-vdW": [0.39, 0.39, 10.3, 10.9, 11.3], "RPBE": [0.22, 0.22, 12.0, 12.3, 12.6], "log10_prefactor": 14.3}, {"step": "Rh* → Rh(s)", "reaction_energy_eV": {"rev-vdW-DF2": -1.55, "r²SCAN+rVV10": -1.62, "optB88-vdW": -1.47, "RPBE": -1.36}}]}, {"dose": "NH3", "sum": "3 NH3(g) + 3 C* → 3 HCN(g) + 3 H2(g)", "steps": [{"step": "NH3(g) → NH3*", "times": "3", "rev-vdW-DF2": [-1.14, 0.0, 5.3, 5.2, 5.2], "r²SCAN+rVV10": [-1.26, 0.0, 5.3, 5.2, 5.2], "optB88-vdW": [-1.13, 0.0, 5.3, 5.2, 5.2], "RPBE": [-0.59, 0.0, 5.3, 5.2, 5.2]}, {"step": "NH3* + N* → NH2* + NH*", "times": "3", "rev-vdW-DF2": [0.05, 1.18, 1.1, 3.0, 4.3], "r²SCAN+rVV10": [0.06, 1.26, 0.1, 2.2, 3.7], "optB88-vdW": [0.04, 1.16, 1.2, 3.1, 4.4], "RPBE": [0.16, 1.21, 0.7, 2.6, 4.0], "bonds_at_the_saddle": "N–H 1.15 Å, N–H 1.61 Å", "log10_prefactor": 13.3}, {"step": "NH2* → NH* + H*", "times": "3", "rev-vdW-DF2": [-0.28, 0.91, 5.2, 6.6, 7.6], "r²SCAN+rVV10": [-0.34, 0.91, 5.1, 6.5, 7.6], "optB88-vdW": [-0.22, 0.98, 4.4, 6.0, 7.1], "RPBE": [-0.19, 1.01, 4.0, 5.7, 6.8], "bonds_at_the_saddle": "N–H 1.41 Å", "log10_prefactor": 14.6}, {"step": "NH* → H* + N*", "times": "6", "rev-vdW-DF2": [0.08, 1.17, 2.4, 4.3, 5.7], "r²SCAN+rVV10": [-0.01, 1.18, 2.2, 4.2, 5.6], "optB88-vdW": [0.15, 1.23, 1.8, 3.8, 5.3], "RPBE": [0.13, 1.2, 2.0, 4.0, 5.4], "bonds_at_the_saddle": "N–H 1.46 Å", "log10_prefactor": 14.6}, {"step": "C* + N* → CN*", "times": "3", "rev-vdW-DF2": [0.47, 1.88, -6.2, -2.8, -0.4], "r²SCAN+rVV10": [0.58, 2.05, -8.1, -4.3, -1.6], "optB88-vdW": [0.36, 1.87, -6.2, -2.8, -0.3], "RPBE": [0.3, 1.81, -5.5, -2.2, 0.2], "bonds_at_the_saddle": "C–N 1.84 Å", "log10_prefactor": 13.7}, {"step": "CN* + H* → HCN*", "times": "3", "rev-vdW-DF2": [-0.02, 0.82, 4.6, 6.1, 7.2], "r²SCAN+rVV10": [0.11, 0.87, 4.0, 5.6, 6.8], "optB88-vdW": [-0.05, 0.84, 4.4, 5.9, 7.0], "RPBE": [-0.04, 0.81, 4.6, 6.1, 7.2], "bonds_at_the_saddle": "C–H 1.44 Å", "log10_prefactor": 13.3}, {"step": "HCN* → HCN(g)", "times": "3", "rev-vdW-DF2": [1.53, 1.53, 0.9, 3.6, 5.5], "r²SCAN+rVV10": [1.79, 1.79, -1.9, 1.4, 3.6], "optB88-vdW": [1.42, 1.42, 2.1, 4.7, 6.4], "RPBE": [0.79, 0.79, 8.8, 10.2, 11.1], "log10_prefactor": 17.1}, {"step": "2 H* → H2*, with no saddle by assumption", "times": "3", "values": "as above"}, {"step": "H2* → H2(g)", "times": "3", "values": "as above"}]}]}, "competing_reactions": {"fastest_steps_of_each_reactant_and_ligand": {"Rh(C2H4)2(acac)*": [{"step": "Rh(C2H4)2(acac)* → Rh(CH3C(O)CHC(CH2)O)(C2H4)2* + H*", "values": "as above"}, {"step": "Rh(C2H4)2(acac)* → Rh(C2H4)(acac)* + C2H4*", "note": "Its top is the highest of several saddles.", "rev-vdW-DF2": [-0.13, 0.38, 9.3, 10.0, 10.4], "r²SCAN+rVV10": [-0.14, 0.44, 8.7, 9.4, 10.0], "optB88-vdW": [-0.09, 0.43, 8.8, 9.6, 10.1], "RPBE": [-0.2, 0.51, 8.0, 8.9, 9.5], "bonds_at_the_saddle": "Rh–C 2.12 Å", "log10_prefactor": 13.3}, {"step": "Rh(C2H4)2(acac)* → Rh(C2H4)2* + acac*", "rev-vdW-DF2": [0.0, 0.45, 9.1, 9.9, 10.5], "r²SCAN+rVV10": [0.02, 0.56, 7.9, 8.9, 9.7], "optB88-vdW": [0.07, 0.45, 9.0, 9.9, 10.5], "RPBE": [-0.17, 0.38, 9.8, 10.5, 11.0], "bonds_at_the_saddle": "Rh–O 2.90 Å", "log10_prefactor": 13.9}, {"step": "Rh(C2H4)2(acac)* → Rh(C2H4)2(acac)(g)", "rev-vdW-DF2": [2.46, 2.46, -6.2, -1.6, 1.6], "r²SCAN+rVV10": [3.12, 3.12, -13.2, -7.4, -3.3], "optB88-vdW": [2.48, 2.48, -6.4, -1.8, 1.4], "RPBE": [-0.47, 0.0, 13.0, 13.1, 13.1], "log10_prefactor": 20.0}], "NH3*": [{"step": "NH3* → NH3(g)", "rev-vdW-DF2": [1.14, 1.14, 4.3, 6.2, 7.5], "r²SCAN+rVV10": [1.26, 1.26, 3.0, 5.1, 6.5], "optB88-vdW": [1.13, 1.13, 4.4, 6.2, 7.5], "RPBE": [0.59, 0.59, 10.1, 11.0, 11.6], "log10_prefactor": 16.2}, {"step": "acac* + NH3* → Hacac* + NH2*", "rev-vdW-DF2": [0.24, 0.91, 2.9, 4.5, 5.6], "r²SCAN+rVV10": [0.23, 0.92, 2.8, 4.3, 5.5], "optB88-vdW": [0.29, 0.9, 3.0, 4.6, 5.7], "RPBE": [0.36, 0.97, 2.2, 3.9, 5.1], "bonds_at_the_saddle": "N–H 1.76 Å, O–H 1.02 Å", "log10_prefactor": 12.5}, {"step": "NH3* + O* → NH2* + OH*", "rev-vdW-DF2": [0.42, 1.04, 2.2, 4.0, 5.2], "r²SCAN+rVV10": [0.34, 1.04, 2.1, 3.9, 5.2], "optB88-vdW": [0.44, 1.03, 2.2, 4.0, 5.3], "RPBE": [0.59, 1.06, 1.9, 3.7, 5.0], "bonds_at_the_saddle": "N–H 2.11 Å, H–O 0.99 Å", "log10_prefactor": 13.1}, {"step": "NH3* → NH2* + H*", "rev-vdW-DF2": [0.13, 1.37, -0.7, 1.6, 3.2], "r²SCAN+rVV10": [0.05, 1.38, -0.8, 1.5, 3.1], "optB88-vdW": [0.19, 1.42, -1.3, 1.1, 2.7], "RPBE": [0.29, 1.52, -2.3, 0.2, 2.0], "bonds_at_the_saddle": "N–H 1.43 Å", "log10_prefactor": 13.6}], "C2H4*": [{"step": "C2H4* → CH2CH* + H*", "rev-vdW-DF2": [-0.07, 0.45, 9.0, 9.5, 9.9], "r²SCAN+rVV10": [-0.17, 0.44, 9.0, 9.6, 10.0], "optB88-vdW": [0.08, 0.56, 7.8, 8.6, 9.1], "RPBE": [0.13, 0.62, 7.2, 8.1, 8.7], "bonds_at_the_saddle": "C–H 1.61 Å", "log10_prefactor": 13.5}, {"step": "C2H4* → C2H4(g)", "values": "as above"}, {"step": "C2H4* → 2 CH2*", "rev-vdW-DF2": [0.23, 1.23, 0.4, 2.6, 4.1], "r²SCAN+rVV10": [0.11, 1.25, 0.2, 2.4, 3.9], "optB88-vdW": [0.42, 1.32, -0.6, 1.7, 3.4], "RPBE": [0.47, 1.39, -1.3, 1.1, 2.8], "bonds_at_the_saddle": "C–C 1.97 Å", "log10_prefactor": 13.4}], "acac*": [{"step": "acac* → CH3C(O)CHC(CH2)O* + H*", "rev-vdW-DF2": [-0.29, 0.39, 10.5, 11.1, 11.4], "r²SCAN+rVV10": [-0.41, 0.32, 11.2, 11.6, 11.9], "optB88-vdW": [-0.25, 0.46, 9.8, 10.4, 10.9], "RPBE": [-0.26, 0.43, 10.1, 10.7, 11.2], "bonds_at_the_saddle": "C–H 1.42 Å", "log10_prefactor": 14.5}, {"step": "acac* + NH3* → Hacac* + NH2*", "values": "as above"}]}, "the_precursor_alone": {"about": "One dose and purge of the precursor on the clean face at 400 °C, in rev-vdW-DF2's simulation.", "gases_given_off_less_taken_up_per_nm2": {"H2(g)": 11, "CO(g)": 4.7, "C2H4(g)": 3.1, "Rh(C2H4)2(acac)(g)": -2.4, "C2H2(g)": 0.052, "CH2CO(g)": 0.022}, "left_on_each_nm2": {"C2*": 4.1, "C*": 1.8, "CHC*": 0.056}, "one_of_its_routes": "Rh(C2H4)2(acac)(g) → Rh(s) + 2 C2H4(g) + 2 CO(g) + 7/2 H2(g) + 3/2 C2*", "steps": [{"step": "Rh(C2H4)2(acac)(g) → Rh(C2H4)2(acac)*", "values": "as above"}, {"step": "Rh(C2H4)2(acac)* → Rh(C2H4)2* + acac*", "values": "as above"}, {"step": "acac* → CH3C(O)CHC(CH2)O* + H*", "values": "as above"}, {"step": "CH3C(O)CHC(CH2)O* → CH2C(O)CHC(CH2)O* + H*", "values": "as above"}, {"step": "CH2C(O)CHC(CH2)O* → CH2C(O)CHC(CH)O* + H*", "values": "as above"}, {"step": "CH2C(O)CHC(CH)O* → CH2C(O)CHCO* + CH*", "values": "as above"}, {"step": "Rh(C2H4)2* → Rh(C2H4)* + C2H4*", "values": "as above"}, {"step": "CH2C(O)CHCO* → CH2C(CH)O* + CO*", "values": "as above"}, {"step": "CH2C(CH)O* → CH2C(C)O* + H*", "values": "as above"}, {"step": "CH2C(C)O* → CH2CO* + C*", "values": "as above"}, {"step": "Rh(C2H4)* → Rh* + C2H4*", "values": "as above"}, {"step": "CH2CO* → CHCO* + H*", "values": "as above"}, {"step": "CHCO* → CO* + CH*", "values": "as above"}, {"step": "C2H4* → C2H4(g)", "times": "2", "values": "as above"}, {"step": "CO* → CO(g)", "times": "2", "values": "as above"}, {"step": "CH* → C* + H*", "times": "1/2", "values": "as above"}, {"step": "CH* + C* → CHC*", "times": "3/2", "rev-vdW-DF2": [0.45, 1.33, -1.1, 1.3, 3.1], "r²SCAN+rVV10": [0.57, 1.42, -2.1, 0.5, 2.4], "optB88-vdW": [0.45, 1.31, -1.0, 1.5, 3.2], "RPBE": [0.42, 1.3, -0.8, 1.6, 3.3], "bonds_at_the_saddle": "C–C 2.29 Å", "log10_prefactor": 13.0}, {"step": "CHC* → C2* + H*", "times": "3/2", "rev-vdW-DF2": [0.56, 1.32, 0.6, 2.9, 4.5], "r²SCAN+rVV10": [0.49, 1.31, 0.7, 2.9, 4.5], "optB88-vdW": [0.6, 1.36, 0.2, 2.6, 4.2], "RPBE": [0.59, 1.35, 0.3, 2.6, 4.2], "bonds_at_the_saddle": "C–H 1.63 Å", "log10_prefactor": 14.5}, {"step": "2 H* → H2*, with no saddle by assumption", "times": "7/2", "values": "as above"}, {"step": "H2* → H2(g)", "times": "7/2", "values": "as above"}, {"step": "Rh* → Rh(s)", "values": "as above"}]}, "by_thermodynamics": {"about": "Each reactant's most favourable overall reaction by itself or with the film, whatever its rate, among the calculated solids and this network's gases, by rev-vdW-DF2's free energy at 300 °C.", "Rh(C2H4)2(acac)": {"reaction": "Rh(C2H4)2(acac)(g) → Rh(s) + 17/4 C(s) + CO2(g) + 15/4 CH4(g)", "electronic energy, and free energy at 200, 300 and 400 °C with each gas at 1 bar, in eV": {"rev-vdW-DF2": [-3.92, -6.36, -6.82, -7.26], "r²SCAN+rVV10": [-3.89, -6.33, -6.79, -7.23], "optB88-vdW": [-3.87, -6.32, -6.78, -7.22], "RPBE": [-3.81, -6.25, -6.71, -7.15]}, "agreement": "The functionals agree on the sign at 300 °C, where they differ by up to 0.11 eV, or 2% of its mean size."}, "NH3": {"reaction": "NH3(g) → 3/2 H2(g) + 1/2 N2(g)", "electronic energy, and free energy at 200, 300 and 400 °C with each gas at 1 bar, in eV": {"rev-vdW-DF2": [0.84, -0.01, -0.12, -0.24], "r²SCAN+rVV10": [0.99, 0.14, 0.03, -0.09], "optB88-vdW": [0.77, -0.08, -0.19, -0.31], "RPBE": [0.8, -0.05, -0.16, -0.28]}, "agreement": "The functionals disagree on the sign at 300 °C, where they differ by up to 0.22 eV, or 176% of its mean size."}}, "decomposition_in_the_gas": {"method": "Single points in Gaussian bases in our DFT code, on PBE0-D3(BJ) structures, for the single steps that a search with the learned potential OrbMol-v2 found likeliest. Saddles have transition-state theory's rates, and bonds that break without one a ceiling, from rejoining at every collision. The rates are for 10 Pa of the vapour in 100 Pa of N2, and are forward ones alone, so less is lost where the products rejoin. Surfaces, chains and routes of several steps aren't counted, and can be far faster. Against 5 measured rates of silanes' and aluminium alkyls' eliminations at high pressure, the rates were off by a mean factor of 18.1 in ωB97M-V, 19.8 in PBE0-D3(BJ) and 86.0 in r²SCAN-D4. As free-energy barriers, in ωB97M-V, 8 differences between them of over 0.2 eV (0.68 on average) were 29% off, and 100% had the right sign. So ωB97M-V missed our pass mark (tenfold, with differences under 50% off and 85% right in sign). No transition metal's rate was checked, nor the slowing at low pressure. These rates aren't in the simulation.", "Rh(C2H4)2(acac)": {"fastest_at_400_°C": "Rh(C2H4)2(acac) → Rh(C2H4)(acac) + C2H4", "log10 of a ceiling on the calculated channels' forward rate per second at 200, 300 and 400 °C": {"ωB97M-V": [1.4, 4.4, 6.1], "PBE0-D3(BJ)": [0.0, 3.3, 5.5], "r²SCAN-D4": [-1.6, 2.0, 4.5], "ωB97M(2)": [-1.4, 2.2, 4.6], "CCSD(T)": [-1.0, 2.5, 4.9]}}, "NH3": {"fastest_at_400_°C": "NH3 → NH2 + H", "log10 of a ceiling on the calculated channels' forward rate per second at 200, 300 and 400 °C": {"ωB97M-V": [-38.2, -29.6, -23.6], "PBE0-D3(BJ)": [-36.8, -28.6, -22.7], "r²SCAN-D4": [-36.3, -28.1, -22.3], "ωB97M(2)": [-38.4, -29.8, -23.8], "CCSD(T)": [-37.9, -29.4, -23.5]}}}}, "simulated_growth": {"about": "Simulated every 25 °C. Growth is the metal's atoms a nm² in the last cycle, and counts from 0.15. It's unlimited, as in chemical vapour deposition, if it's over 30 or if a dose of the precursor by itself still deposits over a quarter as much after 200 to 1,900 s of it, on the shared steps, which lack any traps or routes that this cycle's add. That deposit may then still be changing, by tenfold or more. What one reactant deposits otherwise is named at about that share, and etching is a net loss of the metal. Such rates assume an endless supply of gas. Self-limited growth needn't be saturated, since the cycle may clear the residues that stop a reactant by itself. A window is where growth is self-limited, the metal's share of the deposit is within 9 at.% of the film's, the precursor doesn't go on depositing with its residues, and no foreign solid is named. One is named only if it's favoured at the end of every dose (in unlimited growth, of the precursor's), among the elements and the incomplete set of compounds, nearly all binary, that were calculated. The face also has to hold over one atom a nm² of each of its foreign elements, even if only in whole ligands, so a solid may be favoured within a window too. Of several, the one that gains most for each of its atoms is named, though another may be more stable. All four functionals put every checked deposition from a halide, a carbonyl or RuO4 too far uphill, by about half of its enthalpy's mean size, so a lack of growth, or etching, may be false even where they agree.", "doubt": "The precursor's carbon has no sink in the model's main runs, so any that stays shuts the face, and limits the growth by assumption. A lack of deposition by the precursor alone, or a window's upper end, is therefore no sign that it's stable. In the other limit, if its carbon can also become graphite with no barrier, which may be too easy, the precursor alone first goes on depositing at 150 °C in rev-vdW-DF2. Only bare C atoms and chains become graphite, so any other fragments can jam the face, and delay that by over 100 K. Near or below the simulated amounts of CHC*, DFT's layers rebuild the face or react, so their saturation is unsure, and a real face may go on reacting. Whether rev-vdW-DF2 has a window rests on which adsorbates are assumed to crowd each other.", "rev-vdW-DF2": {"outcomes": {"50 to 225 °C": "no growth of Rh, with solid C favoured", "250 to 300 °C": "self-limited growth, with solid C favoured", "325 to 650 °C": "self-limited growth"}, "°C": [100, 150, 200, 250, 300, 350, 400], "Rh in a cycle": [0, 0, 0.015, 0.32, 1.9, 3.0, 3.3], "Rh from the precursor alone, with no sink for its carbon": [0, 0, 0, 0, 0, 0, 0], "Rh from the precursor alone, if its residues can form solids, and its carbon graphite, with no barrier": [0.028, 0.38, 3.2, 44, 410, 2700, 13000], "C left in broken ligands by its first dose": [14, 13, 10, 9.7, 10, 10, 10], "at_225_°C_where_the_cycles_give_no_growth": {"left_on_each_nm2": {"N*": 6.0, "CH*": 3.9, "CHC*": 2.4, "C2*": 0.34}, "most_limiting_step": "C* + N* → CN*, in the dose and purge of NH3. Its barrier on the bare face is 1.88 eV. Made ten times faster both ways, it raises the growth a few cycles later from 0.077 to 0.24, the most of 22 tried that pile up no residue. Over the last 20 of 200 more cycles the mean growth is 0.24 with that haste, and 0.077 without."}}, "r²SCAN+rVV10": {"outcomes": {"50 to 250 °C": "no growth of Rh, with solid C favoured", "275 to 325 °C": "self-limited growth, with solid C favoured", "350 to 650 °C": "self-limited growth"}, "°C": [100, 150, 200, 250, 300, 350, 400], "Rh in a cycle": [0, 0, 0, 0.046, 0.69, 3.2, 3.5], "Rh from the precursor alone, with no sink for its carbon": [0, 0, 0, 0, 0, 0.0064, 0.0066], "Rh from the precursor alone, if its residues can form solids, and its carbon graphite, with no barrier": [0.016, 0.027, 1.5, 25, 250, 1800, 8900], "C left in broken ligands by its first dose": [16, 15, 12, 12, 11, 11, 12], "at_250_°C_where_the_cycles_give_no_growth": {"left_on_each_nm2": {"N*": 6.8, "CHC*": 3.6, "CH*": 2.1, "C2*": 0.62}, "most_limiting_step": "C* + N* → CN*, in the dose and purge of NH3. Its barrier on the bare face is 2.05 eV. Made ten times faster both ways, it raises the growth a few cycles later from 0.046 to 0.14, the most of 22 tried that pile up no residue. Over the last 20 of 200 more cycles the mean growth is 0.14 with that haste, and 0.046 without."}}, "optB88-vdW": {"outcomes": {"50 to 225 °C": "no growth of Rh, with solid C favoured", "250 to 300 °C": "self-limited growth, with solid C favoured", "325 to 650 °C": "self-limited growth"}, "°C": [100, 150, 200, 250, 300, 350, 400], "Rh in a cycle": [0.0057, 0, 0.017, 0.32, 2.3, 3.4, 4.0], "Rh from the precursor alone, with no sink for its carbon": [0, 0, 0, 0.0062, 0.011, 0.013, 0.017], "Rh from the precursor alone, if its residues can form solids, and its carbon graphite, with no barrier": [0.0087, 0.78, 13, 170, 1400, 8500, 39000], "C left in broken ligands by its first dose": [15, 13, 12, 11, 11, 11, 11], "at_225_°C_where_the_cycles_give_no_growth": {"left_on_each_nm2": {"N*": 6.1, "CH*": 2.9, "CHC*": 2.7, "C2*": 0.64}, "most_limiting_step": "C* + N* → CN*, in the dose and purge of NH3. Its barrier on the bare face is 1.87 eV. Made ten times faster both ways, it raises the growth a few cycles later from 0.081 to 0.23, the most of 24 tried that pile up no residue. Over the last 20 of 200 more cycles the mean growth is 0.23 with that haste, and 0.081 without."}}, "RPBE": {"outcomes": {"50 to 650 °C": "no growth of Rh"}, "°C": [100, 150, 200, 250, 300, 350, 400], "Rh in a cycle": [0, 0, 0, 0, 0, 0, 0], "Rh from the precursor alone, with no sink for its carbon": [0, 0, 0, 0, 0, 0, 0], "Rh from the precursor alone, if its residues can form solids, and its carbon graphite, with no barrier": [0, 0, 0, 0, 0, 0, 0], "C left in broken ligands by its first dose": [0, 0, 0, 0, 0, 0, 0], "at_400_°C_where_the_cycles_give_no_growth": {"left_on_each_nm2": {"N*": 2.7}, "most_limiting_step": "Rh(C2H4)2(acac)* → Rh(C2H4)2* + acac*, in the dose and purge of Rh(C2H4)2(acac). Its barrier on the bare face is 0.38 eV. Made ten times faster both ways, it raises the growth a few cycles later from 4.2e-08 to 3.6e-07, the most of 29 tried that pile up no residue. Over the last 20 of 200 more cycles the mean growth is 3.6e-07 with that haste, and 4.2e-08 without."}}, "rev-vdW-DF2, if every adsorbate crowds every other": {"50 to 525 °C": "no growth of Rh, with solid C favoured", "550 to 650 °C": "self-limited growth, with solid C favoured"}}, "one_simulated_cycle": {"about": "Cycle 5 of rev-vdW-DF2's simulation at 375 °C, on each nm². Only the largest amounts are given.", "doses": [{"dose": "Rh(C2H4)2(acac)", "gases_given_off_less_taken_up": {"H2(g)": 12, "CO(g)": 6.1, "C2H4(g)": 4.5, "HCN(g)": 3.5, "Rh(C2H4)2(acac)(g)": -3.1, "C2H2(g)": 0.036, "CH2CO(g)": 0.021}, "left_after_its_purge": {"C2*": 3.3, "C*": 2.5, "N*": 1.9}}, {"dose": "NH3", "gases_given_off_less_taken_up": {"H2(g)": 18, "NH3(g)": -15, "HCN(g)": 9.0, "N2(g)": 1.4, "C2H2(g)": 0.0082}, "left_after_its_purge": {"N*": 5.3, "CN*": 0.072}}]}, "simulated_window_up_to_400_°C": {"rev-vdW-DF2": "325 to 400 °C", "r²SCAN+rVV10": "350 to 400 °C", "optB88-vdW": "325 to 400 °C", "RPBE": "none", "agreement": "The functionals disagree on whether there is one.", "rev-vdW-DF2, if every adsorbate crowds every other": "none", "what the precursor's own deposition leaves of each window if its carbon can also become graphite with no barrier": {"rev-vdW-DF2": "none", "r²SCAN+rVV10": "none", "optB88-vdW": "none"}, "caveat": "Within rev-vdW-DF2's window, a long dose of the precursor by itself favours solid C. It might go on decomposing on that solid, which the model can't show, so a real window may end far lower.", "solids_within_a_cycle": "At 375 °C rev-vdW-DF2 favours solid C after Rh(C2H4)2(acac), by 1.04 eV an atom. The model keeps such atoms on top, for another dose to remove, so a real film may be less pure, or that solid.", "self-limited growth, without the window's other conditions": {"rev-vdW-DF2": "250 to 400 °C", "r²SCAN+rVV10": "275 to 400 °C", "optB88-vdW": "250 to 400 °C", "RPBE": "none"}}}